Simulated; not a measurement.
{"formula": "Zr6RhP2", "space_group": "P-62m", "property": "orbital make-up of the electronic states", "method": {"name": "r²SCAN, with Löwdin's projections of the states", "program": "our DFT code", "known_error": "In our tests on 61 crystals, our DFT code and VASP agreed within 0.05 eV on a centre and 1 point on a share nine times in ten, but another choice of orbitals often changes a share by 10 to 60% of itself, and typically moves a centre by 0.1 eV, or by 0.3 for an early metal's d and 0.7 for a metal's p."}, "notes": ["Our DFT code projects the states on free atoms' orbitals, made orthogonal by Löwdin's method, and our own script averages over energy, so counts and shares are approximate.", "A shell's centre is the mean energy of the middle 80% of its filled states, over all its element's atoms, and its marks are the means around their 10% and 90% points. Its count includes its share of the bonds, so a formally empty shell has one too.", "Energies are from the Fermi level, and states are counted down to −12 eV, or −17 for Zr 4d and P 3p. A shell may have gaps between its marks, so its centre is a mean and needn't be a level. Weight in a distant band can pull a mark far out, and the centre too.", "Densities of states are of both spins, and are converged to about 5%, except beside narrow peaks and in dips. Those at the Fermi level are averaged over about 0.1 eV, so beside a steep edge they take in its tail.", "The rest of the states lies in shells that aren't named, such as most elements' outer s, or in no orbital, as between the atoms. Most metals' empty p shells aren't projected on, so their neighbours' counts and shares take in part of that weight."], "structure": {"cell": {"a": 7.437, "c": 3.599}, "sites": [["Zr", "3f", 0.4178, 0, 0], ["Zr", "3g", 0.7405, 0, 0.5], ["Rh", "1a", 0, 0, 0], ["P", "2d", "1/3", "2/3", 0.5]], "relaxed_in": "r²SCAN", "starting_structure": "a calculated one from the Open Quantum Materials Database"}, "values": {"filled_shells": {"Zr 4d": {"electrons_per_atom": 3.1, "centre_eV": -1.89, "lower_mark_eV": -4.8, "upper_mark_eV": -0.3}, "Rh 4d": {"electrons_per_atom": 8.2, "centre_eV": -3.41, "lower_mark_eV": -4.2, "upper_mark_eV": -2.1}, "P 3p": {"electrons_per_atom": 3.8, "centre_eV": -3.85, "lower_mark_eV": -5.1, "upper_mark_eV": -2.0}}, "states_at_the_fermi_level_per_eV_per_atom": 0.93, "mean_states_per_eV_per_atom_in_ranges_from_the_fermi_level": {"−1.5 to 0 eV": 0.96, "−0.3 to 0 eV": 1.02, "0 to 0.3 eV": 0.65, "0 to 1.5 eV": 0.61}, "shares_at_the_fermi_level_percent": {"Zr 4d": 80, "Rh 4d": 4, "P 3p": 2, "the rest": 14}, "states_at_the_fermi_level_per_eV_per_atom_of_its_element": {"Zr 4d": 1.11, "Rh 4d": 0.37, "P 3p": 0.094}}, "ground_state": {"method": "r²SCAN", "program": "our DFT code", "energy_above_hull_meV_per_atom": 71, "magnetic_order": "none"}, "notes_on_the_results": {"notes": ["Within 1.5 eV of the Fermi level the density of states, per eV and atom and averaged over about 0.1 eV, is highest (1.38) at −0.85 eV. It stays above half of that from −1.18 to +0.13 eV. Within 1.5 eV of the Fermi level it is lowest (0.37) at +0.65 eV."]}, "run_times": {"this_property": ["Our DFT code, r²SCAN single point with density of states (9 atoms, 360 k-points, 1,800-point k-mesh for the density of states): 24 s on 16 vCPUs (AMD EPYC)."]}}